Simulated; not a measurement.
{"formula": "SiB6", "space_group": "Pm-3m", "property": "relaxed structure and ground state", "method": {"name": "rev-vdW-DF2", "program": "VASP 6.6.1", "in_general": "The crystal is relaxed with density functional theory in VASP, a plane-wave PAW code, using rev-vdW-DF2, a nonlocal van der Waals functional, with spin. DFT starts from a learned potential's guess (PET-MAD or PET-OMat) where that lies near the starting structure, and from the starting structure too where the guess goes far. A few collinear magnetic orders are tried wherever a moment survives, and the relaxation keeps the starting symmetry unless such an order lowers it. All this is at 0 K, for perfectly ordered crystals, without zero-point energy, spin–orbit coupling or a Hubbard U. VASP gives the energies, forces and stresses, and our own optimiser moves the atoms and the cell, with the stress corrected for the finite cutoff."}, "caution": "Some of these results are doubtful; see the notes after them.", "values": {"volume_Å3_per_atom": 10.06, "density_g_per_cm3": 2.19, "formation_energy_eV_per_atom": 0.445, "band_gap_eV": 0.0, "magnetic_order": "none"}, "structure": {"cell": {"a": 4.13}, "sites": [["Si", "1a", 0, 0, 0], ["B", "6f", 0.1998, 0.5, 0.5]], "relaxed_in": "rev-vdW-DF2", "starting_structure": "a calculated one from the Materials Project", "before_relaxation": {"space_group": "Pm-3m", "cell": {"a": 4.134}, "sites": [["Si", "1a", 0, 0, 0], ["B", "6f", 0.2, 0.5, 0.5]]}}, "notes_on_the_results": {"notes": ["Relaxed SiB₆: space group Pm-3m, 7 atoms in the primitive cell, 10.06 Å³ per atom, 2.19 g/cm³", "Neighbours: Si has 24 B at 3.03 Å. B has 5 B (1 at 1.65 and 4 at 1.75 Å).", "Formation energy: 0.445 eV per atom, from Si (space group Fd-3m) and α-rhombohedral B (space group R-3m).", "Magnetism: no moments survive from a start with parallel spins.", "Band gap (rev-vdW-DF2): none, or under 0.05 eV, as the valence and conduction bands touch or nearly do. They are at most 0.03 eV apart, and the search goes no further. The density of states at the Fermi level, averaged over about 0.1 eV, is 0.02 per eV per atom."], "on_the_method": {"caveats": ["This cubic structure comes from an early report, and calculations find it mechanically unstable. Real SiB₆ is a far larger, disordered orthorhombic crystal."]}}, "run_times": {"this_calculation": ["The learned potential PET-MAD, first guess at the structure, which DFT may not use (7 atoms): 17 s on 4 vCPUs (AMD EPYC).", "VASP, rev-vdW-DF2 single point (7 atoms, 5×5×5 k-mesh, spin-polarised, light settings): 13 s on 16 vCPUs (AMD EPYC).", "The learned potential PET-OMat, finite-difference Hessian to precondition DFT's relaxation, 3 runs (7 atoms): 9 to 13 s each on 4 vCPUs (AMD EPYC), summing to 32 s.", "VASP, rev-vdW-DF2 relaxation, 3 runs (7 atoms, 3 steps): from 26 s (128 k-points) to 41 s (686 k-points) on 16 vCPUs (AMD EPYC), summing to 96 s.", "VASP, rev-vdW-DF2 single point with band energies (7 atoms, 686 k-points, bands at 302 k-points): 43 s on 16 vCPUs (AMD EPYC).", "Together these used 44 vCPU-minutes."]}}